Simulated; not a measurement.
{"formula": "C12H13N5O2S", "space_group": "P-1", "property": "spin–orbit splittings at the band edges", "method": {"name": "r²SCAN with spin–orbit coupling", "program": "dft", "known_error": "In our tests on 11 semiconductors with no atom heavier than tellurium, r²SCAN's split-off energies were typically 5% under the measured ones (in Carrier and Wei, arXiv:cond-mat/0403409), while its gaps are usually too narrow, and its spin splittings have had only one test against measurement (Sakano et al., arXiv:1205.3005)."}, "notes": ["The bands, and so the gap, were made self-consistent with spin–orbit coupling, with no atom moved.", "The crystal has an inversion, which with time reversal keeps every level twofold, so no band's spins are split.", "Coordinates of k are in the reciprocal axes of the conventional cell.", "The remaining notes are on the crystal's structure and ground state.", "In a crystal of molecules, the gap in r²SCAN+rVV10 was typically 35 to 45% narrower than by G₀W₀ in our tests."], "values": {"r²SCAN_gap_without_the_coupling_eV": 3.19, "r²SCAN_gap_with_the_coupling_eV": 3.19, "valence_top_at": "near k = (−0.08, 0.42, 0.17)", "conduction_bottom_at": "zone-boundary point k = (0, 0.5, −0.5)", "valence_spin_splitting_meV": 0, "valence_spin_splitting_coefficient_α_eV_Å": 0, "conduction_spin_splitting_meV": 0, "conduction_spin_splitting_coefficient_α_eV_Å": 0}, "structure": {"cell": {"a": 5.696, "b": 9.569, "c": 12.122, "alpha": 90.76, "beta": 91.58, "gamma": 102.55}, "sites": [["C", "2i", 0.0414, 0.0803, 0.1559], ["C", "2i", 0.0276, 0.9583, 0.737], ["C", "2i", 0.0764, 0.9418, 0.3184], ["C", "2i", 0.0861, 0.484, 0.2336], ["C", "2i", 0.1466, 0.4221, 0.897], ["C", "2i", 0.2109, 0.0189, 0.1052], ["C", "2i", 0.207, 0.8946, 0.6839], ["C", "2i", 0.2444, 0.88, 0.2668], ["C", "2i", 0.2603, 0.3831, 0.3942], ["C", "2i", 0.3119, 0.9184, 0.16], ["C", "2i", 0.3049, 0.3156, 0.8981], ["C", "2i", 0.4519, 0.7638, 0.6553], ["H", "2i", -0.0199, 0.3832, 0.9399], ["H", "2i", 0.0273, 0.9142, 0.4023], ["H", "2i", 0.0188, 0.5134, 0.3963], ["H", "2i", 0.0382, 0.8413, 0.8863], ["H", "2i", 0.2366, 0.5256, 0.9332], ["H", "2i", 0.2633, 0.0485, 0.0221], ["H", "2i", 0.2085, 0.2131, 0.8626], ["H", "2i", 0.3251, 0.8031, 0.3106], ["H", "2i", 0.3581, 0.3002, 0.9835], ["H", "2i", 0.3974, 0.3636, 0.2451], ["H", "2i", 0.445, 0.8718, 0.12], ["H", "2i", 0.4312, 0.1293, 0.4943], ["H", "2i", 0.467, 0.3547, 0.852], ["O", "2i", 0.0866, 0.4447, 0.7822], ["O", "2i", 0.1961, 0.4398, 0.1605], ["N", "2i", 0.1262, 0.4701, 0.3453], ["N", "2i", 0.2961, 0.7866, 0.7288], ["N", "2i", 0.3, 0.9381, 0.5875], ["N", "2i", 0.4065, 0.3331, 0.3257], ["N", "2i", 0.4538, 0.8511, 0.5694], ["S", "2i", 0.2339, 0.3484, 0.5282]], "relaxed_in": "r²SCAN+rVV10", "starting_structure": "a measured one from the Crystallography Open Database"}, "ground_state": {"method": "r²SCAN+rVV10", "program": "dft", "energy_above_hull_meV_per_atom": 192, "magnetic_order": "none"}, "notes_on_the_results": {"notes": ["Without the coupling, neither edge is a threefold level that lies clear of the other bands, so no split-off energy is given."]}, "run_times": {"this_property": ["r²SCAN single point, 2 runs (66 atoms): 19 s (16 k-points) and 37 s (60 k-points) on 16 vCPUs (Intel Xeon).", "r²SCAN single point with band energies, 2 runs (66 atoms, 16 k-points): 23 s (bands at 39 k-points) and 37 s (bands at 82 k-points) on 16 vCPUs (Intel Xeon).", "r²SCAN+SOC single point with band energies (66 atoms, 16 k-points, with a search for the band edges over many further k-points): 74 s on 16 vCPUs (Intel Xeon).", "Together these used 51 vCPU-minutes."]}}